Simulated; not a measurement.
{"formula": "C12H32Br2CuO10", "space_group": "P-1", "property": "orbital make-up of the electronic states", "method": {"name": "r²SCAN+rVV10, with Löwdin's projections of the states", "program": "our DFT code", "known_error": "In our tests on 61 crystals, our DFT code and VASP agreed within 0.05 eV on a centre and 1 point on a share nine times in ten, but another choice of orbitals often changes a share by 10 to 60% of itself, and typically moves a centre by 0.1 eV, or by 0.3 for an early metal's d and 0.7 for a metal's p."}, "notes": ["Our DFT code projects the states on free atoms' orbitals, made orthogonal by Löwdin's method, and our own script averages over energy, so counts and shares are approximate.", "A shell's centre is the mean energy of the middle 80% of its filled states, over all its element's atoms, and its marks are the means around their 10% and 90% points. Its count includes its share of the bonds, so a formally empty shell has one too.", "Energies are from the valence-band top, and states are counted down to −12 eV. A shell may have gaps between its marks, so its centre is a mean and needn't be a level. Weight in a distant band can pull a mark far out, and the centre too.", "The shares of the highest filled and the lowest empty state are means over any states that are degenerate with them. Those within 0.3 eV can differ, since a flatter band nearby can outweigh that state.", "The rest of the states lies in shells that aren't named, such as most elements' outer s, or in no orbital, as between the atoms. Most metals' empty p shells aren't projected on, so their neighbours' counts and shares take in part of that weight.", "These states are calculated without spin–orbit coupling, which would split Br 4p.", "The remaining notes are on the crystal's structure and ground state.", "r²SCAN binds monovalent Cu in oxides too weakly against divalent Cu and the metal, by about 0.1 eV for each Cu atom in our test against measurement. So it makes Cu₂O unstable against CuO and Cu, though the real one is stable. r²SCAN binds monovalent Cu in halides too weakly against divalent Cu and the metal, by 0.3 to 0.5 eV for each Cu atom in our tests against measurement. So it makes the real CuCl, CuBr and CuI unstable, and halides with less Cu too stable.", "Without a U, the gap in r²SCAN+rVV10 of a compound with moments on an open d shell can be several times too narrow.", "r²SCAN+rVV10 can choose the wrong magnetic order, or give one to a crystal that really has none."], "caution": "Some of these results are doubtful; see the notes after them.", "structure": {"cell": {"a": 7.113, "b": 8.261, "c": 9.855, "alpha": 73.8, "beta": 68.43, "gamma": 73.18}, "sites": [["Cu", "1a", 0, 0, 0], ["H", "2i", 0.0526, 0.9107, 0.4188], ["H", "2i", 0.0692, 0.736, 0.6642], ["H", "2i", 0.1821, 0.735, 0.326], ["H", "2i", 0.1642, 0.5588, 0.5704], ["H", "2i", 0.1957, 0.0648, 0.7139], ["H", "2i", 0.2545, 0.9881, 0.1486], ["H", "2i", 0.2325, 0.8623, 0.7825], ["H", "2i", 0.2696, 0.2876, 0.0999], ["H", "2i", 0.28, 0.4242, 0.295], ["H", "2i", 0.3154, 0.1387, 0.4711], ["H", "2i", 0.2776, 0.4852, 0.7918], ["H", "2i", 0.4874, 0.8843, 0.1941], ["H", "2i", 0.4352, 0.1968, 0.5451], ["H", "2i", 0.4588, 0.4804, 0.1171], ["H", "2i", 0.5325, 0.1794, 0.0788], ["H", "2i", 0.4925, 0.4889, 0.6253], ["C", "2i", 0.2055, 0.8368, 0.3663], ["C", "2i", 0.2095, 0.657, 0.6008], ["C", "2i", 0.326, 0.952, 0.2372], ["C", "2i", 0.3871, 0.2341, 0.1573], ["C", "2i", 0.3548, 0.5681, 0.6904], ["C", "2i", 0.4206, 0.3737, 0.2106], ["O", "2i", 0.1354, 0.9737, 0.7972], ["O", "2i", 0.3211, 0.103, 0.2822], ["O", "2i", 0.298, 0.1819, 0.5582], ["O", "2i", 0.3162, 0.7637, 0.4709], ["O", "2i", 0.4156, 0.6963, 0.7267], ["Br", "2i", 0.0387, 0.6937, 0.0739]], "relaxed_in": "r²SCAN+rVV10", "starting_structure": "a measured one from the Crystallography Open Database"}, "values": {"filled_shells": {"Cu 3d": {"electrons_per_atom": 9.3, "centre_eV": -2.3, "lower_mark_eV": -4.1, "upper_mark_eV": -1.0}, "H 1s": {"electrons_per_atom": 0.6, "centre_eV": -5.83, "lower_mark_eV": -10.1, "upper_mark_eV": -1.8}, "C 2p": {"electrons_per_atom": 2.7, "centre_eV": -5.77, "lower_mark_eV": -9.0, "upper_mark_eV": -2.9}, "O 2p": {"electrons_per_atom": 4.7, "centre_eV": -4.53, "lower_mark_eV": -8.6, "upper_mark_eV": -1.2}, "Br 4p": {"electrons_per_atom": 5.6, "centre_eV": -1.14, "lower_mark_eV": -2.9, "upper_mark_eV": -0.5}}, "shares_within_0.3_eV_of_the_valence_band_top_percent": {"Br 4p": 47, "Cu 3d": 26, "O 2p": 20, "H 1s": 1, "C 2p": 1, "the rest": 4}, "shares_within_0.3_eV_of_the_conduction_band_bottom_percent": {"Cu 3d": 53, "Br 4p": 28, "O 2p": 13, "H 1s": 1, "the rest": 5}, "shares_of_the_highest_filled_state_percent": {"Br 4p": 49, "Cu 3d": 26, "O 2p": 20, "C 2p": 1, "H 1s": 1, "the rest": 5}, "shares_of_the_lowest_empty_state_percent": {"Cu 3d": 54, "Br 4p": 28, "O 2p": 12, "H 1s": 1, "the rest": 5}, "other_spins_edge_below_the_valence_band_top_eV": 0.39, "other_spins_edge_above_the_conduction_band_bottom_eV": 3.58, "top_and_bottom_have_opposite_spins": true}, "ground_state": {"method": "r²SCAN+rVV10", "program": "our DFT code", "energy_above_hull_meV_per_atom": 163, "magnetic_order": "ferromagnetic", "kind_of_order_is_decided_in_this_method": false}, "notes_on_the_results": {"notes": ["What a shell has below the lowest energy that is counted, as in the 2s bands of N, O and F, is left out, so its count can be short. That limit may run through a band here, so the marks and centres of H 1s may depend on it.", "The remaining notes are on the crystal's structure and ground state.", "The crystal's relaxation moved far from the starting structure.", "Its volume ends 9% smaller than in the measured structure from which it began. The calculation leaves out thermal and zero-point expansion.", "The magnetic order is undecided, since the lowest states are too close to rank with confidence. The spins lie 7.1 Å or more apart and hardly couple, so they would be paramagnetic at all but the lowest temperatures.", "The gap depends on the order: in r²SCAN+rVV10 and on the same k-points, another state, with opposed spins and no net moment, has a gap that is 0.11 eV wider."]}, "run_times": {"this_property": ["Our DFT code, r²SCAN+rVV10 single point with density of states (57 atoms, 48 k-points, 441-point k-mesh for the density of states, spin-polarised): 8.9 min on 16 vCPUs (Intel Xeon)."]}}